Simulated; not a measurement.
{"formula": "LaAl", "space_group": "Cmcm", "property": "relaxed structure and ground state", "method": {"name": "PBEsol", "program": "VASP 6.6.1", "in_general": "The crystal is relaxed with density functional theory in VASP, a plane-wave PAW code, using PBEsol, a GGA functional, with spin. DFT starts from a learned potential's guess (PET-MAD or PET-OMat) where that lies near the starting structure, and from the starting structure too where the guess goes far. A few collinear magnetic orders are tried wherever a moment survives, and the relaxation keeps the starting symmetry unless such an order lowers it. All this is at 0 K, for perfectly ordered crystals, without zero-point energy, spin–orbit coupling, a Hubbard U or long-range dispersion forces. VASP gives the energies, forces and stresses, and our own optimiser moves the atoms and the cell, with the stress corrected for the finite cutoff."}, "values": {"volume_Å3_per_atom": 25.45, "density_g_per_cm3": 5.41, "formation_energy_eV_per_atom": -0.407, "band_gap_eV": 0.0, "magnetic_order": "none"}, "structure": {"cell": {"a": 9.365, "b": 7.683, "c": 5.658}, "sites": [["La", "8g", 0.1786, 0.3339, 0.25], ["Al", "4a", 0, 0, 0], ["Al", "4c", 0, 0.6933, 0.25]], "relaxed_in": "PBEsol", "starting_structure": "a calculated one from the Materials Project", "before_relaxation": {"space_group": "Cmcm", "cell": {"a": 9.471, "b": 7.795, "c": 5.742}, "sites": [["La", "8g", 0.1774, 0.3357, 0.25], ["Al", "4a", 0, 0, 0], ["Al", "4c", 0, 0.6983, 0.25]]}}, "notes_on_the_results": {"notes": ["Relaxed LaAl: space group Cmcm, 8 atoms in the primitive cell, 25.45 Å³ per atom, 5.41 g/cm³", "Neighbours: La has 8 Al at 3.20 to 3.56 Å and 5 La (1 at 3.34, 2 at 3.38 and 2 at 3.81 Å). Al1 has 4 Al (2 at 2.75 and 2 at 2.83 Å) and 8 La (4 at 3.37 and 4 at 3.56 Å) [icosahedron]. Al2 has 2 Al at 2.75 Å (62° apart) and 8 La (2 at 3.20, 2 at 3.23 and 4 at 3.29 Å).", "Formation energy: −0.407 eV per atom, from double hcp La (space group P6_3/mmc) and fcc Al (space group Fm-3m).", "Magnetism: no moments. No lower state came from starting with parallel spins.", "Band gap (PBEsol): none, so it is a metal. The density of states at the Fermi level, averaged over about 0.1 eV, is 0.38 per eV per atom."]}, "run_times": {"this_calculation": ["VASP, PBEsol single point, 4 runs (8 atoms): from 20 s (24 k-points, spin-polarised, light settings) to 59 s (120 k-points, spin-polarised, light settings) on 16 vCPUs, summing to 2.6 min.", "The learned potential PET-OMat, finite-difference Hessian to precondition DFT's relaxation, 2 runs (8 atoms): 9 to 11 s each on 4 vCPUs (AMD EPYC).", "VASP, PBEsol relaxation, 2 runs (8 atoms, 4 steps): 2.3 min (96 k-points) and 2.3 min (240 k-points) on 16 vCPUs (AMD EPYC).", "VASP, PBEsol single point with band energies (8 atoms, 240 k-points, bands at 118 k-points): 2.0 min on 16 vCPUs (AMD EPYC).", "Together these used 2.5 vCPU-hours."]}}